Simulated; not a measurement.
{"formula": "LaNi9Ge4", "space_group": "I4/mcm", "property": "relaxed structure and formation energy", "method": {"name": "r²SCAN", "program": "dft", "known_error": "On alloys and other crystals with few anions or none in our tests, it missed measured formation enthalpies by 0.05 eV per atom and volumes by 1.5% on average. Its competing phases and elements may have used any of our builds. Put on one zero, their energies agreed within 0.13 meV per atom in nine of ten, but about one magnetic run in fifty ended in another state."}, "notes": ["A learned potential took the relaxation's first steps, and DFT finished it. No distortion of lower symmetry was looked for, except any that an order of spins or orbitals brings, so the crystal may be unstable against one.", "The hull is built from a list of measured and predicted phases of these elements, in the same method. Most of those were relaxed by a learned potential and then loosely by DFT, which in a few left the potential's cell as it was.", "In our tests the cohesive energies of 22 transition metals missed by 0.4 eV per atom on average, and a compound carries its elements' errors in proportion.", "The states at the Fermi level are averaged over about 0.1 eV.", "A label such as Ni1 counts that element's sites, in the structure's order.", "The formation energy is relative to double hcp La, ferromagnetic fcc Ni and diamond Ge.", "Our list of phases has no other structure of this formula, so none was compared.", "The relaxed crystal is itself among the listed phases, one from the Materials Project."], "values": {"formation_energy_eV_per_atom": -0.391, "energy_above_hull_meV_per_atom": 12, "cohesive_energy_eV_per_atom": 4.77, "band_gap_eV": 0.0, "states_at_fermi_level_per_eV_per_atom": 0.83, "unenhanced_sommerfeld_coefficient_mJ_per_K2_per_mol_of_atoms": 1.95, "density_g_per_cm3": 8.68, "volume_Å3_per_atom": 13.09, "magnetic_order": "none", "dimensions_of_bonding": 3, "is_polar": false, "nearest_neighbours_Å": {"Ni–Ge": 2.37, "Ni–Ni": 2.39, "La–Ni": 3.24}, "neighbours": {"La": "16 Ni (8 at 3.24 and 8 at 3.38 Å) and 8 Ge at 3.29 Å", "Ni1": "8 Ni (4 at 2.39 and 4 at 2.53 Å) and 4 Ge at 2.41 Å [icosahedron]", "Ni2": "6 Ni (1 at 2.39, 2 at 2.42 and 3 at 2.55 Å), 4 Ge (2 at 2.51 and 2 at 2.56 Å) and 2 La at 3.38 Å", "Ni3": "4 Ge (1 at 2.37, 1 at 2.38 and 2 at 2.49 Å), 6 Ni (3 at 2.53, 2 at 2.55 and 1 at 2.78 Å) and 2 La at 3.24 Å", "Ge": "9 Ni at 2.37 to 2.56 Å, 1 Ge at 2.82 Å and 2 La at 3.29 Å"}, "lowest_mixture_of_other_formulas": [{"formula": "LaNi5Ge3", "space_group": "Cmcm", "share_of_atoms": 0.643, "formation_energy_eV_per_atom": -0.518, "structure_is_from": "Alexandria"}, {"formula": "Ni3Ge", "space_group": "Pm-3m", "share_of_atoms": 0.286, "formation_energy_eV_per_atom": -0.244, "structure_is_from": "the Materials Project"}, {"formula": "Ni", "share_of_atoms": 0.071}], "energy_above_that_mixture_meV_per_atom": 12}, "structure": {"cell": {"a": 7.924, "c": 11.67}, "sites": [["La", "4a", 0, 0, 0.25], ["Ni", "4d", 0, 0.5, 0], ["Ni", "16k", 0.0668, 0.2055, 0], ["Ni", "16l", 0.1238, 0.6238, 0.3185], ["Ge", "16l", 0.1737, 0.6737, 0.121]], "relaxed_in": "r²SCAN", "before_relaxation": {"source": "a calculated one from the Materials Project", "space_group": "I4/mcm", "cell": {"a": 7.992, "c": 11.804}, "sites": [["La", "4a", 0, 0, 0.25], ["Ni", "4d", 0, 0.5, 0], ["Ni", "16k", 0.0681, 0.2041, 0], ["Ni", "16l", 0.1265, 0.6265, 0.318], ["Ge", "16l", 0.172, 0.672, 0.121]]}}, "notes_on_the_results": {"notes": ["No lower state came from starting with parallel or opposed spins."]}, "run_times": {"relaxation_and_ground_state": ["The learned potential PET-OMat, first guess at the structure, which DFT may not use (28 atoms): 13 s on 4 vCPUs (AMD EPYC).", "r²SCAN single point, 3 runs (28 atoms): from 23 s (5×5×5 k-mesh, light settings) to 79 s (3×3×3 k-mesh, spin-polarised) on 4 vCPUs (Intel Xeon), summing to 2.5 min.", "r²SCAN single point, 20 runs: from 15 s to 2.3 min (both of those: 28 atoms, 5×5×5 k-mesh, spin-polarised, light settings) on 16 vCPUs (Intel Xeon), summing to 15 min.", "r²SCAN relaxation (28 atoms, 5×5×5 k-mesh, 6 steps): 32 s on 16 vCPUs (Intel Xeon).", "r²SCAN single point with band energies (28 atoms, 5×5×5 k-mesh, bands at 70 k-points): 23 s on 16 vCPUs (Intel Xeon).", "Together these used 4.3 vCPU-hours."]}}